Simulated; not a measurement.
{"formula": "NaMnPaS4", "space_group": "Imma", "property": "refractive index and optical absorption", "method": {"name": "r²SCAN by independent particles, moved to HSE06's gap, without excitons, local fields, phonons or spin–orbit coupling", "program": "dft", "known_error": "We have no test on magnets, and in our tests on 54 other crystals with direct gaps over 1.2 eV, it missed the refractive index measured below the gap by 3% on average."}, "notes": ["In a magnet one shift for all transitions is crude, and those within an ion's own shell, which colour many such crystals, are missing. If p, d or f levels of Pa form a band edge, spin–orbit coupling mixes them, which can brighten a weak or forbidden transition, though not one that parity forbids. r²SCAN misplaces the f levels of Pa, so the transitions from or to them are unreliable.", "The onsets share the error of HSE06's gap. In our tests on eight chalcogenides of divalent manganese, HSE06 missed the measured gap by 0.3 eV on average, and was about 1 eV too narrow in the one oxide.", "The remaining notes are on the crystal's structure and ground state.", "Few compounds of Pa have been made, so a missing competing phase is likelier than usual.", "With spin–orbit coupling a gap in r²SCAN is usually too narrow, so it needn't be nearer the real one than the gap without.", "r²SCAN can choose the wrong magnetic order, or give one to a crystal that really has none."], "caution": "Some of these results are doubtful; see the notes after them.", "values": {"refractive_index_at_long_wavelengths": 2.39, "electronic_permittivity": 5.71, "refractive_index_at_589_nm": 2.65, "refractive_index_at_589_nm_by_polarisation": {"along a": 2.49, "along b": 2.75, "along c": 2.7}, "birefringence_at_long_wavelengths": 0.191, "birefringence_at_589_nm": 0.262, "abbe_number": null, "onset_of_direct_absorption_at_1_per_μm_eV": 2.32, "onset_above_band_gap_eV": 0.11, "onset_of_direct_absorption_at_10_per_μm_eV": 2.6, "direct_absorption_at_589_nm_per_μm": 0, "efficiency_of_an_ideal_solar_cell_0.5_μm_thick_by_direct_absorption_percent": 15.4}, "structure": {"cell": {"a": 7.739, "b": 8.389, "c": 10.373}, "sites": [["Na", "4e", 0, 0.25, 0.6612], ["Mn", "4c", 0.25, 0.25, 0.25], ["Pa", "4a", 0, 0, 0], ["S", "8h", 0, 0.0477, 0.2472], ["S", "8i", 0.2186, 0.25, 0.9938]], "relaxed_in": "r²SCAN", "starting_structure": "a calculated one from the Alexandria database"}, "ground_state": {"method": "r²SCAN", "program": "dft", "energy_above_hull_meV_per_atom": 43, "magnetic_order": "antiferromagnetic"}, "notes_on_the_results": {"notes": ["Every transition is moved up by 1.11 eV, which makes the least direct gap 2.21 eV, as in HSE06. That is also its band gap.", "The transition across r²SCAN's least direct gap is forbidden or nearly so: its Kane energy 2|p|²/m is under 0.01 eV. The first transition at that point whose mean Kane energy is 1 eV or more lies 2.23 eV higher.", "The polarisations' onsets lie close together: their spread, from where one reaches 1 per μm to where all do, is 0.05 eV.", "Up to 9 eV, the mean ε₂, smoothed by 0.1 eV, has peaks of 3.3 at 2.8 eV, 6.7 at 5.2 eV and 6.4 at 7.1 eV.", "The mean index rises by 0.3911 from 656 to 486 nm, for an Abbe number of 4.2, which doesn't count, since the crystal absorbs at or near those wavelengths.", "Sunlight (AM1.5G) offers 10.4 mA/cm² above the band gap of 2.21 eV, of which a film 500 nm thick on a mirror, with no reflection at its front, absorbs 8.8. With only the radiative loss of a perfect absorber with that gap, a film's efficiency would be 15.4%.", "Spin–orbit coupling, which is left out, narrows the band gap by an estimated 0.23 eV, and may move the onsets by as much. The absorption at 589 nm could then be much stronger.", "The remaining notes are on the crystal's structure and ground state.", "Without a U, the gap in r²SCAN of a compound with moments on an open d shell can be several times too narrow."]}, "run_times": {"this_property": ["HSE06 single point with band energies (28 atoms, 18 k-points, bands at 8 k-points, spin-polarised): 15 min on 32 vCPUs (Intel Xeon).", "r²SCAN single point with independent-particle optics, 2 runs (28 atoms, 64 k-points, spin-polarised): 74 s (1 k-point for the optics, 109 empty bands) and 49 min (192 empty bands, k·p interpolation between the k-points) on 16 vCPUs.", "Together these used 21 vCPU-hours."]}}